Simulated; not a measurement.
{"step": "MoOCl4* → MoCl4* + O*", "covered_by": "Cl*, 9 in the cell, or 8.0 a nm²", "face": "Mo(110)", "about": "Part of a network of reactions for the thermal atomic layer deposition of Mo on itself. The slab was cut from the crystal at rev-vdW-DF2's lattice (a = 3.149 Å), and is 6.7 Å thick, with its lowest 50% of atoms held. In rev-vdW-DF2's tests of this slab with Cl, CO and an adatom, a finer k-mesh than the energies' moved an energy of adsorption by up to 0.03 eV (1.5%), a wider cell (where the site was the same) by 0.02 eV (0.8%), and more held layers by 0.02 eV (0.9%), where the percentages are of those energies' mean size. ", "method": "Plane-wave PAW DFT in our DFT code. rev-vdW-DF2 made the structures and vibrations, from starts that learned potentials proposed, and r²SCAN+rVV10, optB88-vdW and RPBE are single points on those structures. optB88-vdW is close kin to rev-vdW-DF2, so their agreement shows little. RPBE has no dispersion, so it binds large fragments too weakly, to the slab and to each other. A star marks what is adsorbed. Energies are electronic, with no zero-point energy unless they say so. PET-MAD ran with D3 dispersion. The slab is Mo64, with its lowest 32 atoms held, in a cell of 1.12 nm² by 25 Å, with a dipole correction. Its k-mesh is 2×2 shifted for structures and 3×3 for energies, which are extrapolated from a Gaussian smearing of 0.2 eV. Each energy had a search for lower electronic states. rev-vdW-DF2's also tested for a magnet, and the other methods have spin only where it found one. In a bond or a structure the slab's atoms are marked (s) and the layer's (l), and z is from the slab's highest atom under the layer alone. Atoms count as bonded within 1.22 times the sum of their covalent radii plus 0.1 Å, and hollows of different stacking aren't told apart. Wavenumbers are with the slab held still, so by the reduced mass the stretch of a bond to one of its atoms is too low, by up to about half where that atom is much the lighter. The layer is held still too, so the stretch of a heavy atom's bond to one of its light atoms can be several times too low. The layer's copies are spectators, and whatever the equation names is added to them. Every structure has that same count, which stay whole on the slab but are arranged anew, and its energy is taken against the layer alone, as its own search arranged it, which needn't be the lowest way. What is added can squeeze the spectators into the rest of a small cell, which can cost more than on a wide face at this coverage. Only a metal atom that is added, bare or in a complex, may bond to spectators, and not if one of its ligands is their like. Any other bond to one counts as another species, and so as another step. Whether such a layer would form, or last at a process's temperature, isn't tested here. Each reactant and product is at its lowest found, in a cell of its own with the whole layer. But MoOCl4* was sought by landing the free molecule, so a lower form may lie behind a barrier. A path may pass through such a form, and the values still count from the given one.", "the_layer_alone_in_rev-vdW-DF2": {"copies_by_their_bonds": {"Cl to 3 Mo": 8, "Cl to 4 Mo": 1}}, "search": "The learned potential PET-MAD began 18 scans and 40 guesses with the bonds half made, tried tops in 80 further arrangements of the spectators, and refined the lowest. DFT tried 2 of its lowest paths, and a lower one may exist. Moves between sites, of the spectators too, are taken to be faster than the step.", "known_errors": ["Against 15 barriers of small molecules on Ru, Rh, Ir and NiAl, derived from measurements (three are those of functionals that match molecular beams, one of them RPBE), the mean absolute error was 0.41 eV (46% of the mean size) in rev-vdW-DF2, 0.50 (55%) in r²SCAN+rVV10, 0.35 (39%) in optB88-vdW and 0.16 (18%) in RPBE. On average rev-vdW-DF2 put the 7 from the gas 0.56 eV (77%) too low, the 5 splittings on the surface 0.29 eV (31%) too low and the 3 recombinations 0.28 eV (22%) too high. In rev-vdW-DF2, 29 differences between them of over 0.2 eV (0.87 on average) were 58% off, and 86% had the right sign. So rev-vdW-DF2 missed our pass mark (0.2 eV and 25%, with differences under 50% off and 85% right in sign). RPBE met it. Trends between faces are barely tested. No measured case had a halogen, a precursor or a large ligand, or was on Mo or a silicide.", "In all 26 whole reactions that were checked against tabulated enthalpies (of metal halides, carbonyls and RuO₄), all four methods put the way from the gaseous precursor to the film too far uphill, by a mean 1.6 to 1.9 eV a molecule (47% to 57% of the mean size). Their spread doesn't show this error, and how it's shared among the steps is unknown.", "That check is of clean faces. Among spectators only two values were checked, water's binding among O on Ru and CO's barrier to burning among O on Rh (with 0.44 of a layer, against the measured 0.5), and the mean absolute error was 0.18 eV (20% of the mean size) in rev-vdW-DF2, 0.33 (37%) in r²SCAN+rVV10, 0.18 (21%) in optB88-vdW and 0.27 (30%) in RPBE. These are too few for a pass.", "A lower arrangement may exist. A fragment that is no step's reactant has seldom had such a start.", "Of 161 random states and tops on covered faces, a search twice as long from another seed found one lower by over 0.1 eV for 29 (18%), by 1.12 eV at most, and only a higher one for 25. It found one for 1 of the 2 that had none.", "In 14 random cases with no spin in the narrower cells, VASP's r²SCAN+rVV10 gave the saddles' heights over their two ends within 0.008 eV of this program's on average (1.0% of their mean size), and 0.04 eV at worst."], "outcome": "The top is a saddle that was converged on DFT's forces, with a negative curvature along its mode. DFT relaxations from its two sides gave the structures before and after it. Those could stop at 0.05 eV/Å, so either may be a shelf and no true minimum.", "top_above_the_reactants_eV": {"covered": {"rev-vdW-DF2": 0.46, "r²SCAN+rVV10": 0.42, "optB88-vdW": 0.43, "RPBE": 0.05, "range": "0.41 eV, 121% of their mean size (0.04 eV without RPBE)"}, "clean": {"rev-vdW-DF2": 0.16, "r²SCAN+rVV10": 0.18, "optB88-vdW": 0.12, "RPBE": 0.12}}, "top_above_the_free_molecule_eV": {"covered": {"rev-vdW-DF2": -0.87, "r²SCAN+rVV10": -1.61, "optB88-vdW": -1.0, "RPBE": 0.88, "range": "2.49 eV, 228% of their mean size (0.74 eV without RPBE)", "signs": "differ, but only by RPBE's"}, "clean": {"rev-vdW-DF2": -5.92, "r²SCAN+rVV10": -6.61, "optB88-vdW": -5.86, "RPBE": -3.76}}, "rise_of_the_top_from_the_clean_face_eV": {"rev-vdW-DF2": 5.05, "r²SCAN+rVV10": 5.0, "optB88-vdW": 4.87, "RPBE": 4.64, "range": "0.41 eV, 8% of their mean size (0.18 eV without RPBE)", "signs": "agree"}, "rates": {"about": "By transition-state theory, at kT/h over the highest in free energy of the top and the two sides, with no tunnelling, diffusion or count of equivalent paths. Where two fragments meet, a constant is per site, and is to be multiplied by both coverages. The adsorbate's atoms vibrate harmonically on a rigid slab, with imaginary modes and those under 50 cm⁻¹ raised to that, which understates the entropy of what is loosely bound. They leave out the layer's own vibrations and the entropy of its arrangements. The products apart have no energy here, so no rise to them is counted.", "°C": [200, 300, 400], "forward": {"rev-vdW-DF2_zero_point_change_to_the_top_eV": -0.01, "rev-vdW-DF2_prefactor_over_the_top_at_300_°C_per_s": "1.5e+13", "log10_rate_constant_per_s": {"rev-vdW-DF2": [8.4, 9.3, 9.9], "r²SCAN+rVV10": [8.8, 9.6, 10.1], "optB88-vdW": [8.7, 9.5, 10.1], "RPBE": [12.7, 12.8, 12.9], "range": [4.3, 3.5, 3.0], "range_without_RPBE": [0.4, 0.3, 0.2]}}, "from_the_gas": {"about": "Of an ideal gas that is trapped at every collision, and then either leaves or takes this step, on 15 sites a nm². It assumes a free way to where the path begins, which may be a ready hole in the layer, so the real chance may be orders of magnitude lower.", "collisions_per_site_and_s_at_10_Pa": [5100.0, 4600.0, 4300.0], "log10_chance_per_collision_if_the_way_in_is_free": {"rev-vdW-DF2": [0.0, 0.0, 0.0], "r²SCAN+rVV10": [0.0, 0.0, 0.0], "optB88-vdW": [0.0, 0.0, 0.0], "RPBE": [-14.4, -12.6, -11.2], "range": [14.4, 12.6, 11.2], "range_without_RPBE": [0.0, 0.0, 0.0]}}}, "in_rev-vdW-DF2": {"apart": {"MoOCl4*": "Cl to 1 Mo; O to 3 Mo", "MoCl4*": "Mo to 4 Mo; Cl to 1 Mo (×3)"}, "along_the_path": {"before": {"eV_against_the_top_on_the_structures_mesh": -0.43, "parting_Mo1–O6_Å": 2.02, "bonded": "Cl to 1 Mo; O to 3 Mo"}, "top": {"eV_against_the_top_on_the_structures_mesh": 0.0, "parting_Mo1–O6_Å": 2.91, "bonded": "Cl to 1 Mo; O to 3 Mo"}, "after": {"eV_against_the_top_on_the_structures_mesh": -0.06, "parting_Mo1–O6_Å": 3.74, "bonded": "Cl to 1 Mo; O to 3 Mo"}}, "at_the_top": {"bonds_to_the_slab_Å": {"Cl4–Mo(s)": [2.48], "O6–Mo(s)": [2.05, 2.06, 2.06]}, "own_bonds_Å": {"Mo1–Cl2": 2.28, "Mo1–Cl3": 2.26, "Mo1–Cl4": 2.42, "Mo1–Cl5": 2.25}, "bader_charge_e": -1.38, "bader_charges_e": {"Mo1": 1.62, "Cl2": -0.48, "Cl3": -0.44, "Cl4": -0.56, "Cl5": -0.44, "O6": -1.08}, "work_function_eV": {"the_layer_alone": 4.59, "with_it": 5.51}, "moment_of_the_cell_μB": 2.41, "wavenumbers_cm-1": "35i 9 30 56 63 82 90 95 116 126 173 285 365 378 390 410 422 477", "to_the_nearest_spectators_Å": ["O6–Cl(l) 2.90", "Cl4–Cl(l) 3.15", "Cl2–Cl(l) 3.18"], "structure_Å": "Mo1 0.00 0.00 3.73; Cl2 1.62 -1.44 4.44; Cl3 0.79 1.88 4.70; Cl4 -1.37 1.25 2.18; Cl5 -1.76 -0.68 4.96; O6 0.80 -0.28 0.95; Mo(s) -1.50 1.34 -0.30; Mo(s) -0.54 -1.20 -0.31; Mo(s) 2.24 -1.29 -0.12; Mo(s) 1.22 1.28 -0.31; Cl(l) 3.60 -0.13 1.72; Cl(l) -3.91 3.05 1.67; Cl(l) 1.59 -3.00 1.66"}}, "notes": ["MoOCl4* is bound differently on the clean face (Mo to 4 Mo; Cl to 3 Mo (×2); Cl to 2 Mo; O to 3 Mo), so the two faces' values are of unlike states.", "The two faces' tops are bound in unlike ways, so their difference includes a change of path.", "In RPBE the reactant lies above the free molecule at this structure, so barriers and rates from that state mean little there."], "doubts": ["The barrier to getting through the layer from the gas has no estimate here, and may be what limits this step.", "Some of these results are doubtful; see the notes after them."], "notes_on_the_results": {"doubts": ["In rev-vdW-DF2 1 of 8 starts of MoOCl4* didn't stay as they were. The lowest of those became MoOCl3* + Cl*, 0.20 eV above the given state, which may be short-lived.", "In rev-vdW-DF2 2 of 4 starts of MoOCl4* on the clean face didn't stay as they were. The lowest of those became MoOCl2* + 2 Cl*, 1.17 eV below the given state, which may be short-lived.", "On PET-MAD 63 of 64 starts of MoOCl4* on the clean face broke up, so it may split as it lands. Its state is only the lowest that stayed whole.", "In rev-vdW-DF2 4 of 6 starts of MoCl4* didn't stay as they were. The lowest of those bonded to a spectator, or changed or pushed off one, 0.40 eV below the given state, which may be short-lived.", "In rev-vdW-DF2 4 of 5 starts of MoCl4* on the clean face didn't stay as they were. The lowest of those became MoCl2* + 2 Cl*, 0.98 eV below the given state, which may be short-lived.", "On PET-MAD 63 of 64 starts of MoCl4* on the clean face broke up, so it may split as it lands. Its state is only the lowest that stayed whole."]}, "run_times": ["a search for a fragment's layers with the learned potential PET-MAD (80 atoms): 1,005 s on 16 vCPUs (AMD EPYC).", "anneals by molecular dynamics, and relaxations with a learned potential, and not DFT (73 atoms): 76 s on one shared H100.", "relaxations with a learned potential, and not DFT (73 atoms): 2 s on one shared H100.", "rev-vdW-DF2 relaxation of a slab in our DFT code, 5 runs (73 atoms): 45 to 73 s each on 16 vCPUs (AMD EPYC).", "rev-vdW-DF2 single point on a slab in our DFT code, with a search for lower electronic states, 4 runs (73 to 79 atoms): 20 to 320 s each on 16 vCPUs (AMD EPYC).", "a search for a fragment's poses with the learned potential PET-MAD (70 atoms): 375 s on 16 vCPUs (AMD EPYC).", "a search for a step's saddles with the learned potential PET-MAD, 2 runs (70 to 79 atoms): 987 to 1,803 s each on 16 vCPUs (AMD EPYC).", "a search for a fragment's poses among spectators with the learned potential PET-MAD (79 atoms): 235 s on 16 vCPUs (AMD EPYC).", "rev-vdW-DF2 search for a saddle and its ends in our DFT code, with the learned potential PET-MAD choosing the steps (79 atoms): 2,318 s on 16 vCPUs (AMD EPYC).", "r²SCAN+rVV10 single point on a slab in our DFT code, with a search for lower electronic states, 2 runs (73 to 79 atoms): 122 to 301 s each on 16 vCPUs (AMD EPYC).", "optB88-vdW single point on a slab in our DFT code, with a search for lower electronic states, 2 runs (73 to 79 atoms): 48 to 203 s each on 16 vCPUs (AMD EPYC).", "RPBE single point on a slab in our DFT code, with a search for lower electronic states, 2 runs (73 to 79 atoms): 36 to 163 s each on 16 vCPUs (AMD EPYC).", "rev-vdW-DF2 force constants of an adsorbate by finite differences in our DFT code (79 atoms): 925 s on 16 vCPUs (AMD EPYC)."]}